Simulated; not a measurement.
{"formula": "FeCo2InC", "space_group": "P4/mmm", "property": "magnetic moments under pressure", "method": {"name": "r²SCAN, from cells of slightly less and more volume with the shape and atoms relaxed, at 0 K", "program": "dft", "known_error": "In our tests of r²SCAN on three strongly magnetic metals, the net moment's fall with pressure was within 12% of the measured one in two of them, but three times too small in YFe₂, and in 29 crystals whose d ln m/d ln V was 1 or more, another meta-GGA found no magnetic order in half, and typically differed by a factor of two in the rest."}, "notes": ["The remaining notes are on the crystal's structure and ground state.", "r²SCAN puts the magnetic metals Cr, Fe and Co too low in energy beside many of their compounds, so one that has been made can seem unstable, most of all where that element is among its competing phases.", "r²SCAN can give a metal moments that are too large, or that the real one lacks, and can choose the wrong order."], "values": {"log_moment_slope_with_log_volume": 1.35, "hydrostatic_bulk_modulus_GPa": 189}, "structure": {"cell": {"a": 3.866, "c": 3.832}, "sites": [["Fe", "1a", 0, 0, 0], ["Co", "2e", 0, 0.5, 0.5], ["In", "1c", 0.5, 0.5, 0], ["C", "1b", 0, 0, 0.5]], "relaxed_in": "r²SCAN", "starting_structure": "a calculated one from the Alexandria database"}, "ground_state": {"method": "r²SCAN", "program": "dft", "energy_above_hull_meV_per_atom": 222, "magnetic_order": "ferromagnetic"}, "notes_on_the_results": {"notes": ["With 2% less and more volume (steps of 0.02 in ln V), and the shape and atoms relaxed, in the same magnetic order, the pressure changes by +3.96 and −3.61 GPa, which is a bulk modulus of 189 GPa. Each 1% of volume changes a by 0.33% and c by 0.34%.", "The integral of the spin density's size, which is 0.98 μB per atom, changes by −2.70% when squeezed and by +2.68% when stretched, so d ln m/d ln V is 1.35. The net moment changes by −0.116 and +0.115 μB per formula unit."]}, "run_times": {"this_property": ["r²SCAN relaxation in a fixed cell, 5 runs (5 atoms, 1,458 k-points, spin-polarised, 1 step): 5 to 14 s each on 16 vCPUs, summing to 55 s."]}}